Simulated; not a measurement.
{"formula": "GaAlSeS", "space_group": "P3m1", "property": "band gap", "method": {"name": "HSE06, without phonons or spin–orbit coupling, but for the values that name the coupling", "program": "dft", "known_error": "In our tests on 150 semiconductors to which it gave 1 to 4 eV, HSE06 missed the measured gap by 0.3 eV on average, and was up to about 1 eV too narrow in ionic ones."}, "values": {"band_gap_eV": 2.09, "gap_type": "indirect", "valence_top_at": "A", "conduction_bottom_at": "L", "least_direct_gap_eV": 2.67, "least_direct_gap_at": "A", "band_gap_with_spin_orbit_eV": 2.07}, "structure": {"cell": {"a": 3.673, "c": 7.95}, "sites": [["Ga", "1a", 0, 0, 0], ["Al", "1a", 0, 0, 0.312], ["Se", "1b", "1/3", "2/3", 0.848], ["S", "1c", "2/3", "1/3", 0.4346]], "relaxed_in": "r²SCAN+rVV10", "starting_structure": "a calculated one from the Alexandria database"}, "ground_state": {"method": "r²SCAN+rVV10", "program": "dft", "energy_above_hull_meV_per_atom": 67, "band_gap_eV": 1.62, "magnetic_order": "none"}, "notes_on_the_results": {"notes": ["The gap with spin–orbit coupling is HSE06's, less the 0.02 eV that the coupling takes from the gap in r²SCAN on this structure."]}, "run_times": {"this_property": ["HSE06 single point with band energies (4 atoms, 108 k-points, bands at 2 k-points): 13 s on 16 vCPUs (AMD EPYC).", "r²SCAN single point, 2 runs (4 atoms): 5 s (108 k-points) and 7 s (500 k-points) on 4 vCPUs (AMD EPYC).", "r²SCAN single point with band energies, 2 runs (4 atoms, 108 k-points): 5 s (bands at 8 k-points) and 7 s (bands at 71 k-points) on 4 vCPUs (AMD EPYC).", "r²SCAN+SOC single point with band energies (4 atoms, 108 k-points, with a search for the band edges over many further k-points): 7 s on 16 vCPUs (AMD EPYC).", "Together these used 6.9 vCPU-minutes.", "Of these, the runs added for a study of the band edges with spin–orbit coupling (methods run: r²SCAN, r²SCAN+SOC) used 3.5 vCPU-minutes.", "A calculation may also rest on runs that weren't added for it."]}}